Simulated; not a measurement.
{"formula": "V2Co2Pd", "space_group": "P4/mbm", "property": "plasma frequency and Fermi velocity", "method": {"name": "r²SCAN", "program": "The DFT code and BoltzTraP2 26.3.1", "known_error": "In our tests on 28 metals, its plasma frequencies missed the measured ones by 13% in the median and were mostly too high, most of all in the magnets Fe and FeSn, at 1.7 and 2.6 times the measured."}, "notes": ["BoltzTraP2 interpolated the bands from 702 irreducible k-points. The sums over the Fermi surface are at 300 K, without spin–orbit coupling. The plasma frequency is Drude's, unscreened. All electrons are taken to have one mean free path λ, which isn't calculated. Correlations that make electrons heavier are left out.", "These are the figures of the magnetic order that is given, and can change much with that order.", "The remaining notes are on the crystal's structure and ground state.", "r²SCAN puts the magnetic metals Cr, Fe and Co too low in energy beside many of their compounds, so one that has been made can seem unstable, most of all where that element is among its competing phases.", "r²SCAN can give a metal moments that are too large, or that the real one lacks, and can choose the wrong order."], "values": {"plasma_frequency_eV": 2.34, "rms_fermi_velocity_1e5_m_per_s": 1.92, "resistivity_times_mean_free_path_1e-16_ohm_m2": 21.3, "lowest_plasma_frequency_eV": 2.04, "highest_plasma_frequency_eV": 2.86, "resistivity_times_mean_free_path_along_best_axis_1e-16_ohm_m2": 15.7, "resistivity_times_mean_free_path_along_worst_axis_1e-16_ohm_m2": 25.9}, "structure": {"cell": {"a": 6.694, "c": 2.738}, "sites": [["V", "4g", 0.1675, 0.6675, 0], ["Co", "4h", 0.3686, 0.8686, 0.5], ["Pd", "2b", 0, 0, 0.5]], "relaxed_in": "r²SCAN", "starting_structure": "a calculated one from the Alexandria database"}, "ground_state": {"method": "r²SCAN", "program": "dft", "energy_above_hull_meV_per_atom": 91, "magnetic_order": "antiferromagnetic"}, "notes_on_the_results": {"notes": ["The plasma frequency is 2.04 eV in the ab plane and 2.86 along c, with a root mean square of 2.34. On their own k-mesh, these sums have 0.70 states per eV and atom at the Fermi level.", "The resistivity times λ is 25.9 × 10⁻¹⁶ Ω m² in the ab plane and 15.7 along c, with a harmonic mean of 21.3."]}, "run_times": {"this_property": ["r²SCAN single point with band energies, 6 runs (10 atoms, 704 k-points, spin-polarised): from 22 s (bands at 108 k-points) to 43 s (bands at 320 k-points) on 16 vCPUs (AMD EPYC), summing to 2.9 min.", "BoltzTraP2, band interpolation and Boltzmann transport, 3 runs (10 atoms, 18 bands): from 6 s (702 irreducible k-points) to 7 s (272 irreducible k-points) on 4 vCPUs (AMD EPYC), summing to 20 s.", "Together these used 48 vCPU-minutes."]}}